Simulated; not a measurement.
{"formula": "MoSe2", "space_group": "P6_3/mmc", "property": "relaxed structure and ground state", "method": {"name": "optB88-vdW", "program": "VASP 6.6.1", "in_general": "The crystal is relaxed with density functional theory in VASP, a plane-wave PAW code, using optB88-vdW, a nonlocal van der Waals functional, with spin. DFT starts from a learned potential's guess (PET-MAD or PET-OMat) where that lies near the starting structure, and from the starting structure too where the guess goes far. A few collinear magnetic orders are tried wherever a moment survives, and the relaxation keeps the starting symmetry unless such an order lowers it. All this is at 0 K, for perfectly ordered crystals, without zero-point energy, spin–orbit coupling or a Hubbard U. VASP gives the energies, forces and stresses, and our own optimiser moves the atoms and the cell, with the stress corrected for the finite cutoff."}, "values": {"volume_Å3_per_atom": 21.1, "density_g_per_cm3": 6.66, "formation_energy_eV_per_atom": -0.672, "band_gap_eV": 0.86, "least_direct_gap_eV": 1.35, "magnetic_order": "none"}, "structure": {"cell": {"a": 3.332, "c": 13.17}, "sites": [["Mo", "2c", "1/3", "2/3", 0.25], ["Se", "4f", "1/3", "2/3", 0.6226]], "relaxed_in": "optB88-vdW", "starting_structure": "a calculated one from the Materials Project", "before_relaxation": {"space_group": "P6_3/mmc", "cell": {"a": 3.322, "c": 13.543}, "sites": [["Mo", "2c", "1/3", "2/3", 0.25], ["Se", "4f", "1/3", "2/3", 0.6278]]}}, "measured": ["Measured at an unlisted temperature: a = 3.288 Å and c = 12.900 Å (James and Lavik, Acta Crystallographica 16, 1183, 1963; COD 2310945). The relaxed volume is 4.8% larger. Only the cell is compared, since that entry's coordinates are uncertain."], "notes_on_the_results": {"notes": ["Relaxed MoSe₂: space group P6_3/mmc, 6 atoms in the primitive cell, 21.10 Å³ per atom, 6.66 g/cm³", "Neighbours: Mo has 6 Se at 2.55 Å and 6 Mo at 3.33 Å [MoSe₆ trigonal prism]. Se has 3 Mo at 2.55 Å.", "The strongest bonds, judged by their lengths, form layers, and the shortest contact between those is Se–Se at 3.76 Å.", "Formation energy: −0.672 eV per atom, from bcc Mo (space group Im-3m) and trigonal Se (space group P3_121).", "Magnetism: no moments survive from a start with parallel spins.", "Band gap (optB88-vdW): 0.86 eV, indirect, from Γ to a point near k = (0.18, 0.18, 0). The least direct gap is 1.35 eV, at K. Here k is in the reciprocal axes of the conventional cell."]}, "run_times": {"this_calculation": ["VASP, optB88-vdW single point (6 atoms, 72 k-points, spin-polarised, light settings): 58 s on 16 vCPUs (AMD EPYC).", "The learned potential PET-OMat, finite-difference Hessian to precondition DFT's relaxation, 3 runs (6 atoms): 8 to 10 s each on 4 vCPUs (AMD EPYC), summing to 27 s.", "VASP, optB88-vdW relaxation, 3 runs (6 atoms): from 71 s (98 k-points, 3 steps) to 3.4 min (72 k-points, 7 steps) on 16 vCPUs, summing to 6.2 min.", "VASP, optB88-vdW single point with band energies (6 atoms, 243 k-points, bands at 125 k-points): 78 s on 16 vCPUs (AMD EPYC).", "Together these used 2.3 vCPU-hours."]}}